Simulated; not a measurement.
{"fragment": "AlH3(N(CH3)3)", "formula": "AlC3H12N", "covered_by": "PF3*, 3 in the cell, or 3.3 a nm²", "face": "CoAl(110)", "about": "Part of a network of reactions for the thermal atomic layer deposition of CoAl on itself. The slab was cut from the crystal at rev-vdW-DF2's lattice (a = 2.839 Å), and is 6.2 Å thick, with its lowest 50% of atoms held and Al and Co outermost. It's the face that NiAl and RhAl have lowest in rev-vdW-DF2, and its surface energy is 5% above that of CoAl's own lowest, (210), at the middle of the film's range of chemical potentials. In rev-vdW-DF2's tests of this slab with Cl, CO and an adatom, a finer k-mesh than the energies' moved an energy of adsorption by up to 0.02 eV (0.8%), a wider cell (where the site was the same) by 0.006 eV (0.3%), and more held layers by 0.04 eV (1.9%), where the percentages are of those energies' mean size. The clean slab has no moment in rev-vdW-DF2, but r²SCAN+rVV10 has a magnetic state that is 41 meV an atom lower, which isn't used.", "method": "Plane-wave PAW DFT in our DFT code. rev-vdW-DF2 made the structures and vibrations, from starts that learned potentials proposed, and r²SCAN+rVV10, optB88-vdW and RPBE are single points on those structures. optB88-vdW is close kin to rev-vdW-DF2, so their agreement shows little. RPBE has no dispersion, so it binds large fragments too weakly, to the slab and to each other. A star marks what is adsorbed. Energies are electronic, with no zero-point energy unless they say so. PET-MAD ran with D3 dispersion. The slab is Al32Co32, with its lowest 32 atoms held, in a cell of 0.91 nm² by 25 Å, with a dipole correction. Its k-mesh is 2×2 shifted for structures and 3×3 shifted for energies, which are extrapolated from a Gaussian smearing of 0.2 eV. Each energy had a search for lower electronic states. rev-vdW-DF2's also tested for a magnet, and the other methods have spin only where it found one. In a bond or a structure the slab's atoms are marked (s) and the layer's (l), and z is from the slab's highest atom under the layer alone. Atoms count as bonded within 1.22 times the sum of their covalent radii plus 0.1 Å, and hollows of different stacking aren't told apart. Wavenumbers are with the slab held still, so by the reduced mass the stretch of a bond to one of its atoms is too low, by up to about half where that atom is much the lighter. The layer is held still too, so the stretch of a heavy atom's bond to one of its light atoms can be several times too low. The layer's copies are spectators, and whatever the equation names is added to them. Every structure has that same count, which stay whole on the slab but are arranged anew, and its energy is taken against the layer alone, as its own search arranged it, which needn't be the lowest way. What is added can squeeze the spectators into the rest of a small cell, which can cost more than on a wide face at this coverage. Only a metal atom that is added, bare or in a complex, may bond to spectators, and not if one of its ligands is their like. Any other bond to one counts as another species, and so as another step. Whether such a layer would form, or last at a process's temperature, isn't tested here.", "the_layer_alone_in_rev-vdW-DF2": {"copies_by_their_bonds": {"P to 1 Co": 3}}, "known_errors": ["Against 9 binding energies of H, O and small molecules on Ru, Rh and Ir, derived from measurements, the mean absolute error was 0.33 eV (29% of the mean size) in rev-vdW-DF2, 0.49 (43%) in r²SCAN+rVV10, 0.33 (29%) in optB88-vdW and 0.29 (25%) in RPBE. In rev-vdW-DF2, all of them were too strong. RPBE's error is mostly that of NH₃ and two alkanes, which it binds too weakly or not at all. In rev-vdW-DF2, 7 differences between them of over 0.2 eV (0.61 on average) were 25% off, and 100% had the right sign. So rev-vdW-DF2 missed our pass mark (0.2 eV and 25%, with differences under 50% off and 85% right in sign). Trends between faces are barely tested. No measured case had a halogen, a precursor or a large ligand, or was on Mo or a compound.", "In all 26 whole reactions that were checked against tabulated enthalpies (of metal halides, carbonyls and RuO₄), all four methods put the way from the gaseous precursor to the film too far uphill, by a mean 1.6 to 1.9 eV a molecule (47% to 57% of the mean size). Their spread doesn't show this error, and how it's shared among the steps is unknown.", "That check is of clean faces. Among spectators only two values were checked, water's binding among O on Ru and CO's barrier to burning among O on Rh (with 0.44 of a layer, against the measured 0.5), and the mean absolute error was 0.18 eV (20% of the mean size) in rev-vdW-DF2, 0.33 (37%) in r²SCAN+rVV10, 0.18 (21%) in optB88-vdW and 0.27 (30%) in RPBE. These are too few for a pass.", "A lower arrangement may exist. A fragment that is no step's reactant has seldom had such a start.", "Of 161 random states and tops on covered faces, a search twice as long from another seed found one lower by over 0.1 eV for 29 (18%), by 1.12 eV at most, and only a higher one for 25. It found one for 1 of the 2 that had none.", "In 14 random cases with no spin in the narrower cells, VASP's r²SCAN+rVV10 gave the saddles' heights over their two ends within 0.008 eV of this program's on average (1.0% of their mean size), and 0.04 eV at worst."], "search": "The learned potential PET-MAD relaxed 56 starts, and then 32 changes to the lowest. The starts brought the free molecule down onto the layer or into a hole in it, or took its poses from the clean face, so a lower form may lie behind a barrier. Some were set aside, as it broke up (3 starts). Another learned potential relaxed the lowest again. DFT relaxed 5 of the proposed structures.", "reaction": "AlH3(N(CH3)3)(g) → AlH3(N(CH3)3)*", "its_energy_eV": {"covered": {"rev-vdW-DF2": -3.43, "r²SCAN+rVV10": -3.91, "optB88-vdW": -3.37, "RPBE": -1.99, "range": "1.92 eV, 60% of their mean size (0.54 eV without RPBE)", "signs": "agree"}, "clean": {"rev-vdW-DF2": -3.44, "r²SCAN+rVV10": -3.92, "optB88-vdW": -3.29, "RPBE": -2.48}}, "rise_from_the_clean_face_eV": {"rev-vdW-DF2": 0.01, "r²SCAN+rVV10": 0.01, "optB88-vdW": -0.08, "RPBE": 0.49, "range": "0.57 eV, 386% of their mean size (0.09 eV without RPBE)", "signs": "differ, but only by RPBE's"}, "entrance": "PET-MAD pressed the molecule through the layer onto the slab and lifted it off in several ways, and DFT relaxed only the highest point of the lowest one or two, with the height of its centre held and springs that keep its bonds from stretching far, which can raise it. A point whose layer then moved by over 0.8 Å is passed over, so the easiest way in may be lower. It lay 3.6 Å from the slab, and at -0.47 eV against the free molecule in rev-vdW-DF2. So no clear barrier over the gas was seen, but the potential may hide one further in. The layer moved by up to 0.4 Å in that relaxation, so a point further in may lie higher.", "in_rev-vdW-DF2": {"bonded": "Al to 2 Al and 2 Co; H to 1 Co (×2); H to 1 Al", "bonded_on_the_clean_face": "Al to 2 Al and 2 Co; H to 1 Co (×2)", "bonds_to_the_slab_Å": {"Al1–Co(s)": [2.32, 2.38], "Al1–Al(s)": [2.56, 2.95], "H15–Co(s)": [1.54], "H16–Co(s)": [1.57], "H17–Al(s)": [1.89]}, "own_bonds_Å": {"Al1–N6": 2.0, "C2–N6": 1.49, "N6–C7": 1.49, "N6–C11": 1.49, "Al1–H15": 1.93, "Al1–H16": 1.81, "Al1–H17": 1.67}, "bader_charge_e": 0.46, "bader_charges_e": {"Al1": 2.1, "C2": 0.27, "N6": -1.16, "C7": 0.27, "C11": 0.27}, "work_function_eV": {"the_layer_alone": 5.49, "with_it": 3.58}, "wavenumbers_cm-1": "60 88 107 148 163 169 226 265 272 294 305 309 311 395 411 420 549 664 693 801 954 969 982 1035 1070 1087 1089 1220 1223 1228 1397 1398 1431 1435 1437 1438 1459 1461 1468 1575 1640 1735 2941 2943 2947 3027 3030 3054 3060 3067 3107", "to_the_nearest_spectators_Å": ["H14–F(l) 2.30", "H17–P(l) 2.71", "H16–P(l) 3.01"], "structure_Å": "Al1 0.00 0.00 1.77; C2 -0.50 -1.00 4.40; H3 -1.54 -0.74 4.17; H4 -0.29 -2.01 4.03; H5 -0.34 -0.96 5.48; N6 0.41 -0.03 3.73; C7 0.14 1.34 4.26; H8 0.34 1.35 5.35; H9 -0.90 1.63 4.06; H10 0.81 2.06 3.77; C11 1.83 -0.37 4.01; H12 2.01 -0.33 5.10; H13 2.49 0.34 3.51; H14 2.04 -1.38 3.65; H15 1.13 1.51 1.35; H16 -0.80 -1.60 1.50; H17 -1.37 0.96 1.88; Al(s) 1.83 -1.40 -0.08; Al(s) -1.57 0.99 -0.01; Co(s) -0.65 -1.41 -0.04; Co(s) 1.03 0.94 -0.08; F(l) 1.36 -3.45 2.91; P(l) -4.07 1.09 2.01; P(l) -2.55 -4.00 2.02"}, "doubts": ["Some of these results are doubtful; see the notes after them."], "notes_on_the_results": {"doubts": ["On PET-MAD 21 of 112 starts of AlH3(N(CH3)3)* on the clean face broke up, so it may split as it lands. Its state is only the lowest that stayed whole."]}, "run_times": ["a search for a fragment's layers with the learned potential PET-MAD (96 atoms): 2,030 s on 16 vCPUs (AMD EPYC).", "anneals by molecular dynamics, and relaxations with a learned potential, and not DFT (76 atoms): 91 s on one shared H100.", "relaxations with a learned potential, and not DFT, 2 runs (76 to 93 atoms): 1 s each on one shared H100.", "rev-vdW-DF2 relaxation of a slab in our DFT code, 10 runs (76 to 93 atoms): 34 to 291 s each on 16 vCPUs (AMD EPYC, Intel Xeon).", "rev-vdW-DF2 single point on a slab in our DFT code, with a search for lower electronic states, 7 runs (76 to 93 atoms): 16 to 2,865 s each on 16 vCPUs (AMD EPYC, Intel Xeon).", "a search for a fragment's poses with the learned potential PET-MAD (81 atoms): 1,030 s on 16 vCPUs (AMD EPYC).", "a search for a fragment's poses among spectators with the learned potential PET-MAD (93 atoms): 893 s on 16 vCPUs (AMD EPYC).", "r²SCAN+rVV10 single point on a slab in our DFT code, with a search for lower electronic states, 4 runs (76 to 93 atoms): 116 to 317 s each on 16 vCPUs (AMD EPYC, Intel Xeon).", "optB88-vdW single point on a slab in our DFT code, with a search for lower electronic states, 4 runs (76 to 93 atoms): 37 to 136 s each on 16 vCPUs (AMD EPYC, Intel Xeon).", "RPBE single point on a slab in our DFT code, with a search for lower electronic states, 4 runs (76 to 93 atoms): 25 to 73 s each on 16 vCPUs (AMD EPYC, Intel Xeon).", "rev-vdW-DF2 force constants of an adsorbate by finite differences in our DFT code, 3 runs (93 atoms): 304 to 610 s each on 16 vCPUs (AMD EPYC, Intel Xeon).", "rev-vdW-DF2 relaxation with a molecule's height held in our DFT code, with the learned potential PET-MAD choosing the steps, 2 runs (93 atoms): 77 to 159 s each on 16 vCPUs (AMD EPYC)."]}